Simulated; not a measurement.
{"formula": "NiO", "space_group": "Fm-3m", "property": "the gap and the moments in a hybrid functional", "method": {"name": "a hybrid functional, starting from the crystal as relaxed in r²SCAN+U (U = 2.4 eV on Ni)", "program": "dft", "settings": {"hybrid": "r2SCAN0"}, "run_in": "r²SCAN0", "as_run": ["The DFT code calculated the crystal as relaxed in r²SCAN+U, with no atom moved and in its magnetic order, in r²SCAN0, which has 25% exact exchange at every range, with the rest of exchange and correlation from r²SCAN."], "in_general": "Bands and any moments are made self-consistent in the hybrid from the ground state's magnetic order, with atoms held and without spin–orbit coupling. The less a crystal screens, the more exact exchange it needs. In our tests against 125 nonmagnetic solids' measured gaps, HSE06 was mostly nearer where PBE0 gave under 5 eV, which averaged 0.5 too wide. PBE0 was nearer above. Beyond 6.5 eV both fell short. The DFT code gives the levels and the moments, and our own scripts find the band edges among them."}, "notes": ["The DFT code calculated the crystal as relaxed in r²SCAN+U, with no atom moved and in its magnetic order, in r²SCAN0, which has 25% exact exchange at every range, with the rest of exchange and correlation from r²SCAN."], "structure": {"cell": {"a": 4.183}, "sites": [["Ni", "4a", 0, 0, 0], ["O", "4b", 0.5, 0.5, 0.5]], "relaxed_in": "r²SCAN+U (U = 2.4 eV on Ni)", "starting_structure": "a measured one from the Crystallography Open Database"}, "values": {"band_gap_by_r²SCAN0_in_eV": 5.76}, "notes_on_the_results": {"notes": ["Band gap (r²SCAN0): 5.76 eV, indirect. The least direct gap is 6.46 eV. That is in the zone of the magnetic cell, which is twice as large as the crystal's primitive cell and folds its bands. r²SCAN+U's own gap is 3.44 eV, and its least direct gap is 3.86 eV.", "Moments in r²SCAN0: Ni 1.73 (1.66 before) μB, with a net moment of 0.00 μB per formula unit."]}, "run_times": {"this_calculation": ["r²SCAN0 single point with band energies (4 atoms, 196 k-points, bands at 6 k-points, spin-polarised): 27 s on 16 vCPUs (AMD EPYC)."]}}